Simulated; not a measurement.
{"formula": "SrBiS2F", "space_group": "P4/nmm", "property": "phonon spectrum", "method": {"name": "harmonic phonons by finite displacements in r²SCAN+rVV10", "program": "Our DFT code for the forces and phonopy 4.13 for the interpolation, with our own scripts for the force constants and sums", "known_error": "In our tests of r²SCAN, 11 of 136 crystals with a measured structure had an imaginary mode, and in 7 crystals whose lowest mode was at 20i to 73i cm⁻¹, VASP's lay within 9 cm⁻¹ of it."}, "notes": ["The force constants are from frozen waves at 8 distinct wavevectors, on a superlattice that is at least 11 Å across.", "The LO–TO splitting is from Born charges and ε∞ found by perturbation theory in our DFT code with r²SCAN.", "The optical frequencies at Γ are without the shift of the longitudinal modes.", "The zone's boundary is listed only where a wave doubles the cell.", "The dispersion's lines are in the reciprocal axes of the conventional cell, and run from Γ up to the wave that doubles the primitive cell. A point with * is interpolated, which is least sure for the lowest branches, and can make a real mode imaginary. At ζ = 0 the longitudinal modes have their shift for that direction.", "A negative frequency is an imaginary one.", "The vibrations are calculated without spin–orbit coupling, which can shift them with such heavy atoms.", "The remaining notes are on the crystal's structure and ground state.", "The ground state's two gaps alone don't show whether spin–orbit coupling has inverted the bands.", "Without spin–orbit coupling, the gap in r²SCAN+rVV10 of a compound of Pb, Bi or Po can be far wider than the real one, as it is in PbTe and Bi₂Te₃.", "With spin–orbit coupling a gap in r²SCAN+rVV10 is usually too narrow, unless the bands are inverted, so it needn't be nearer the real one than the gap without."], "caution": "Some of these results are doubtful; see the notes after them.", "structure": {"origin_choice": 2, "cell": {"a": 4.03, "c": 13.905}, "sites": [["Sr", "2c", 0.25, 0.25, 0.1031], ["Bi", "2c", 0.25, 0.25, 0.6315], ["S", "2c", 0.25, 0.25, 0.3891], ["S", "2c", 0.25, 0.25, 0.81], ["F", "2a", 0.75, 0.25, 0]], "relaxed_in": "r²SCAN+rVV10", "starting_structure": "a measured one from the Crystallography Open Database"}, "values": {"has_imaginary_modes": true, "most_imaginary_frequency_cm-1": -70, "most_imaginary_at": "Z", "highest_frequency_cm-1": 389, "optical_frequencies_at_gamma_cm-1": [-70, -70, -64, -64, 35, 35, 47, 47, 67, 75, 96, 96, 128, 142, 173, 176, 176, 182, 182, 235, 235, 246, 283, 308, 308, 370, 381], "highest_longitudinal_frequency_at_gamma_cm-1": 389, "frequencies_at_zone_boundary_cm-1": {"Z": [-70, -70, -64, -64, 20, 20, 26, 26, 41, 44, 49, 49, 90, 96, 96, 133, 154, 174, 176, 176, 182, 182, 235, 235, 246, 308, 308, 369, 372, 388], "A": [25, 25, 27, 27, 60, 60, 94, 94, 103, 103, 104, 104, 121, 121, 123, 123, 161, 161, 198, 198, 206, 206, 211, 211, 259, 259, 314, 314, 352, 352], "M": [26, 26, 27, 27, 60, 60, 94, 94, 100, 100, 103, 103, 123, 123, 124, 124, 161, 161, 197, 197, 206, 206, 211, 211, 259, 259, 314, 314, 352, 352], "X": [55, 55, 62, 62, 88, 88, 109, 109, 117, 117, 122, 122, 162, 162, 179, 179, 206, 206, 222, 222, 244, 244, 262, 262, 273, 273, 298, 298, 339, 339], "R": [55, 55, 66, 66, 80, 80, 109, 109, 118, 118, 124, 124, 162, 162, 179, 179, 206, 206, 222, 222, 244, 244, 262, 262, 273, 273, 298, 298, 339, 339]}, "dispersion_cm-1": {"(ζ, 0, 0)": {"ζ = 0": [-70, -64, -64, 0, 0, 0, 35, 35, 47, 47, 67, 75, 97, 97, 128, 142, 167, 173, 176, 182, 182, 200, 235, 246, 273, 283, 308, 308, 370, 381], "ζ = 1/4*": [-18, 18, 38, 58, 60, 72, 86, 92, 103, 105, 111, 123, 136, 144, 155, 156, 174, 174, 192, 195, 204, 238, 248, 251, 259, 283, 297, 307, 353, 353], "ζ = 1/2": [55, 55, 62, 62, 88, 88, 109, 109, 117, 117, 122, 122, 162, 162, 179, 179, 206, 206, 222, 222, 244, 244, 262, 262, 273, 273, 298, 298, 339, 339]}, "(ζ, ζ, 0)": {"ζ = 0": [-70, -64, -64, 0, 0, 0, 35, 35, 47, 47, 67, 75, 97, 97, 128, 142, 167, 173, 176, 182, 182, 200, 235, 246, 273, 283, 308, 308, 370, 381], "ζ = 1/4": [35, 38, 54, 62, 68, 80, 89, 91, 94, 94, 110, 116, 122, 134, 145, 164, 187, 189, 194, 197, 223, 231, 235, 253, 265, 267, 299, 326, 344, 352], "ζ = 1/2": [26, 26, 27, 27, 60, 60, 94, 94, 100, 100, 103, 103, 123, 123, 124, 124, 161, 161, 197, 197, 206, 206, 211, 211, 259, 259, 314, 314, 352, 352]}, "(0, 0, ζ)": {"ζ = 0": [-70, -70, -64, -64, 0, 0, 0, 35, 35, 47, 47, 67, 88, 97, 97, 128, 159, 173, 176, 176, 182, 182, 235, 235, 246, 308, 308, 370, 372, 389], "ζ = 1/4*": [-70, -70, -64, -64, 12, 12, 22, 32, 32, 48, 48, 59, 89, 97, 97, 130, 157, 174, 176, 176, 182, 182, 235, 235, 246, 308, 308, 369, 372, 389], "ζ = 1/3*": [-70, -70, -64, -64, 15, 15, 29, 30, 30, 49, 49, 54, 90, 96, 96, 132, 156, 174, 176, 176, 182, 182, 235, 235, 246, 308, 308, 369, 372, 389], "ζ = 1/2": [-70, -70, -64, -64, 20, 20, 26, 26, 41, 44, 49, 49, 90, 96, 96, 133, 154, 174, 176, 176, 182, 182, 235, 235, 246, 308, 308, 369, 372, 388]}}, "density_of_states": {"bin_width_cm-1": 20, "percent_of_modes": [1, 3, 8, 8, 7, 11, 7, 3, 8, 8, 7, 5, 5, 5, 3, 4, 1, 6, 1, 0], "percent_imaginary": 1.3}, "mean_frequency_cm-1": null, "zero_point_energy_meV_per_atom": null, "vibrational_entropy_J_per_K_mol_atoms": null, "isochoric_heat_capacity_J_per_K_mol_atoms": null}, "ground_state": {"method": "r²SCAN+rVV10", "program": "our DFT code", "energy_above_hull_meV_per_atom": 0, "magnetic_order": "none"}, "notes_on_the_results": {"notes": ["There are imaginary modes at 2 of the 8 wavevectors that were calculated. The lowest calculated mode is 70i cm⁻¹ at Z. It has 83% of its kinetic energy on S and 17% on Bi, and moves the atoms mostly perpendicular to c. S moves furthest. So the crystal would distort at 0 K, unless zero-point motion prevents it. Heat can make such a structure stable, which harmonic phonons can't show.", "The sums over the modes don't count as values, since they need every mode to be real. With every imaginary mode, which is 1.3% of all, taken as a real one of the same size, the sums over the zone give a mean frequency of 169 cm⁻¹, a zero-point energy of 31.5 meV per atom, and at 298 K an entropy of 35.5 and a heat capacity of 23.3 J/(K·mol of atoms)."]}, "run_times": {"this_property": ["Our DFT code, r²SCAN+rVV10 single point (10 atoms, 128 k-points): 12 s on 4 vCPUs (AMD EPYC).", "Our DFT code, r²SCAN+rVV10 single point, 41 runs: from 10 s (10 atoms, 128 k-points) to 41 s (40 atoms, 32 k-points) on 16 vCPUs, summing to 15 min.", "Our DFT code, r²SCAN DFPT permittivity and Born charges with their ground state (10 atoms, 128 k-points, 2,000-point k-mesh for the density and further k-points of its own for the field's response): 46 s on 16 vCPUs (AMD EPYC).", "phonopy, phonon spectrum and thermal properties from given force constants (10 atoms): 3 s on 4 vCPUs (AMD EPYC).", "phonopy, phonon density of states from given force constants (10 atoms): 2 s on 4 vCPUs (AMD EPYC).", "phonopy, phonon dispersion from given force constants (10 atoms): 2 s on 4 vCPUs (AMD EPYC).", "Together these used 4.2 vCPU-hours."]}}